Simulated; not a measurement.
{"film": "amorphous In–Ga–Zn oxide (In:Ga:Zn = 1:4:1)", "defect": "one added H", "method": "Plane-wave PAW DFT in VASP 6.6.1, with the potentials In_d, Ga_d_GW, Zn, O and H, at 450 eV, in a periodic amorphous cell of about 72 metal atoms, made self-consistent at the one k-point (¼, ¼, ¼). Each run begins with a rough one in PBEsol, which in a charged cell gives a BRMIX warning, as it starts from neutral atoms. Every run is a single point at a structure that r²SCAN relaxed in our DFT code, in a cell that a learned potential had quenched. A defect's structure is a minimum from a search about one site. It needn't be the lowest there, nor its charge the stable one. The cell has one defect for about 100 O, and a uniform background cancels any charge. Its O are matched to the perfect film's by the least movement, which also names any vacant site, and a distance from the defect is from the nearest of that site and its H. r²SCAN and LAK are meta-GGAs, and HSE06 is a screened hybrid. A hyperfine coupling, as ESR or ENDOR sees it, is between the cell's one unpaired electron and a nucleus, with the atoms at rest, scalar relativity and no spin–orbit coupling. It has an isotropic (Fermi contact) part and a dipolar one, and its principal values include both. The core's polarisation is included for O, and left out for the metals. The nuclear g-factors are 5.586 for ¹H, −0.758 for ¹⁷O, 1.231 for ¹¹⁵In, 1.344 for ⁶⁹Ga and 0.350 for ⁶⁷Zn, from PySCF's table. An atom's spin is that within its own sphere, so the atoms' spins add up to less than one, and H's small sphere holds only about 37% of a neutral H atom's. The spread is the share of the atoms over which the spin lies, by the participation ratio of their spins' sizes. The pattern's standard deviation is that in field of all the ESR lines together, resolved splittings included, from the couplings of all the cell's In, Ga and H, taken as those isotopes, over all directions, at a g of 2 and in a much greater field. It isn't one line's width, and where one nucleus gives most of it, ESR may see separate lines. In, Ga and Zn count as bonded to O within 2.65, 2.35 and 2.5 Å, and to H within 2.45, 2.2 and 2.25, and H to O within 1.3.", "film's_making": "The film is modelled by 8 cubic, periodic and stoichiometric cells of 174 atoms, with no surface and no hydrogen of their own. A learned potential cooled each from a melt, at 10 K/ps from 1,900 to 700 K, at no pressure. r²SCAN relaxed the cells to zero pressure, though a cube keeps a shear stress of about 1 GPa, and aged them: it put a vacancy (neutral, and +2) or a proton at each O, or a hydride beside each metal atom, relaxed, undid that and relaxed again, and kept any form that was over 0.04 eV lower with no O–O or metal–metal bond. A wider search can still find lower ones. A sputtered or ALD film isn't made so, and its structure may differ.", "known_errors": "Such a form is almost never the stable one, and many sites have none. Of about 2,100, 99% lay over the mean of the two neighbouring charges in HSE06, and a neutral H atom by 1.7 to 3.2 eV. In eight small radicals in r²SCAN, each element's largest principal values were on average within 3% of those of PySCF with all electrons. In another, whose spin lies in a p orbital of O, r²SCAN's isotropic part there was 50% too large, and HSE06's 4%. At a Zn with spin in its d shell, the core's term that is left out can exceed the isotropic coupling. In six defects' cells in r²SCAN, four k-points moved the largest isotropic coupling by at most 3%, though in three the gap closed, so a larger cell, which wasn't tried, might not hold the electron so. LAK's and HSE06's values are at r²SCAN's structure, and would differ at their own. No second code has repeated a film.", "lab_check": "Against the largest principal values at ten nuclei, of interstitial Zn in ZnSe, H in CaF₂, muonium in MgO and the radicals ZnH, GaO and InO, HSE06's median miss was 5%, with eight within 30%, which passes our bars of 15% and three quarters. r²SCAN's was 5%, and LAK's 6%. But the only Ga and In among them, in GaO and InO, were 46 and 68% too small in HSE06, 30 and 44% in r²SCAN, and 10 and 12% in LAK. We found no measured coupling of a vacancy, or in a film.", "series": "Hyperfine couplings: added H atoms in amorphous In–Ga–Zn oxide (In:Ga:Zn = 1:4:1)", "cell": {"name": "cell 5, site 144", "atoms_with_no_defect": "In12 Ga48 Zn12 O102", "side_Å": 12.86, "film's_density_g/cm³": 5.53}, "charge": "0", "hydrogen_is": "H on metal", "about_this_form": ["This form is a minimum in r²SCAN, but not in HSE06. Relaxing it in HSE06 in our DFT code led to another structure, with a move of 1.0 Å and a formation energy about 1.8 eV lower, whose highest electron lies in the conduction band. All values here, HSE06's included, are at r²SCAN's structure."], "electrons": "one fewer than O²⁻, OH⁻, H⁻ and H₂ need, as with a neutral H atom or a hole on O", "spin's_spread": {"r²SCAN": 0.042, "LAK": 0.043, "HSE06": 0.037}, "atom_with_the_most_spin_in_its_sphere": {"r²SCAN": "H 174", "LAK": "H 174", "HSE06": "H 174"}, "nuclei,_which_are_any_H_and_the_atoms_with_the_most_spin_or_contact_density": [{"nucleus": "¹H of atom 174", "neighbours_(and_how_many_O_each_metal_has)": "Zn at 1.74 Å (4 O), Zn at 1.76 Å (4 O); nearest O at 2.28 and 2.42 Å", "spin_in_s,_p_and_d": {"r²SCAN": "0.197 0.001 0.000", "LAK": "0.196 0.001 0.000", "HSE06": "0.226 0.000 0.000"}, "isotropic_coupling_MHz": {"HSE06": 864}, "principal_values_MHz": {"HSE06": [861, 864, 866]}}, {"nucleus": "¹⁷O of atom 103", "neighbours_(and_how_many_O_each_metal_has)": "Ga at 1.87 Å (4 O), Zn at 2.01 Å (4 O), Ga at 2.26 Å (5 O), In at 2.36 Å (5 O); H at 2.28 Å", "from_the_defect_Å": 2.28, "in_the_perfect_film": "Ga at 1.84 Å (4 O), Zn at 1.92 Å (4 O), In at 2.26 Å (5 O)", "moved_from_there_Å": 0.63, "spin_in_s,_p_and_d": {"r²SCAN": "0.006 0.134 0.000", "LAK": "0.006 0.141 0.000", "HSE06": "0.007 0.140 0.000"}, "isotropic_coupling_MHz": {"HSE06": -46}, "principal_values_MHz": {"HSE06": [-19, -19, -100]}}, {"nucleus": "¹⁷O of atom 144", "neighbours_(and_how_many_O_each_metal_has)": "Ga at 1.81 Å (4 O), Zn at 1.92 Å (4 O), Zn at 1.98 Å (5 O)", "from_the_defect_Å": 2.43, "in_the_perfect_film": "Ga at 1.81 Å (4 O), Zn at 1.89 Å (4 O), Zn at 1.98 Å (5 O)", "moved_from_there_Å": 0.04, "spin_in_s,_p_and_d": {"r²SCAN": "0.005 0.110 0.000", "LAK": "0.005 0.116 0.000", "HSE06": "0.005 0.107 0.000"}, "isotropic_coupling_MHz": {"HSE06": -32.4}, "principal_values_MHz": {"HSE06": [-11.7, -11.9, -73.7]}}, {"nucleus": "⁶⁷Zn of atom 69", "neighbours": "O at 1.90, 1.99, 2.01 and 2.13 Å; H at 1.74 Å; nearest metal Zn at 2.96 Å", "from_the_defect_Å": 1.74, "in_the_perfect_film": "O at 1.88, 1.92, 1.98 and 2.16 Å; nearest metal Ga at 3.00 Å", "moved_from_there_Å": 0.12, "spin_in_s,_p_and_d": {"r²SCAN": "-0.010 0.007 0.078", "LAK": "-0.011 0.005 0.082", "HSE06": "-0.011 0.009 0.067"}, "isotropic_coupling_MHz": {"HSE06": -50.5}, "principal_values_MHz": {"HSE06": [-35.0, -48.9, -67.7]}}, {"nucleus": "⁶⁷Zn of atom 71", "neighbours": "O at 1.90, 1.92, 2.00 and 2.23 Å; H at 1.76 Å; nearest metal Zn at 2.82 Å", "from_the_defect_Å": 1.76, "in_the_perfect_film": "O at 1.89, 1.89, 1.97 and 2.22 Å; nearest metal Zn at 2.75 Å", "moved_from_there_Å": 0.07, "spin_in_s,_p_and_d": {"r²SCAN": "-0.010 0.010 0.063", "LAK": "-0.010 0.008 0.066", "HSE06": "-0.011 0.012 0.055"}, "isotropic_coupling_MHz": {"HSE06": -49.9}, "principal_values_MHz": {"HSE06": [-32.0, -54.6, -63.2]}}, {"nucleus": "⁶⁹Ga of atom 28", "neighbours": "O at 1.85, 1.86, 1.86 and 1.87 Å; nearest metal Ga at 3.09 Å", "from_the_defect_Å": 2.93, "in_the_perfect_film": "O at 1.84, 1.85, 1.87 and 1.89 Å; nearest metal Ga at 3.12 Å", "moved_from_there_Å": 0.16, "spin_in_s,_p_and_d": {"r²SCAN": "-0.001 -0.002 0.000", "LAK": "-0.002 -0.003 0.000", "HSE06": "-0.001 -0.002 0.000"}, "isotropic_coupling_MHz": {"HSE06": -26.3}, "principal_values_MHz": {"HSE06": [-25.5, -26.2, -27.1]}}, {"nucleus": "¹¹⁵In of atom 8", "from_the_defect_Å": 4.17, "in_the_perfect_film": "O at 2.01, 2.04, 2.09, 2.34 and 2.46 Å; nearest metal Ga at 3.02 Å", "moved_from_there_Å": 0.06, "spin_in_s,_p_and_d": {"r²SCAN": "-0.001 0.000 0.001", "LAK": "-0.001 -0.001 0.001", "HSE06": "-0.001 0.000 0.001"}, "isotropic_coupling_MHz": {"HSE06": -19.7}, "principal_values_MHz": {"HSE06": [-17.7, -20.4, -20.9]}}], "ESR_pattern's_standard_deviation_mT": {"whole": {"r²SCAN": 14.5, "LAK": 14.6, "HSE06": 16.1}, "without_the_nucleus_that_adds_most": {"r²SCAN": 4.9, "LAK": 5.5, "HSE06": 4.6}}, "run_times": ["r²SCAN single point with spin, and hyperfine couplings, in VASP (175 atoms): 4,141 s on 16 vCPUs (Intel Xeon).", "LAK single point with spin, and hyperfine couplings, in VASP (175 atoms): 2,045 s on 16 vCPUs (Intel Xeon).", "HSE06 single point with spin, and hyperfine couplings, in VASP (175 atoms): 3,631 s on 32 vCPUs (AMD EPYC)."]}